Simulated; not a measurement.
{"step": "dmbd* → CH3C(CH2)C(CH2)CH2* + H*", "abbreviations": {"dmbd": "2,3-dimethylbutadiene, C6H10"}, "face": "RuAl(100)", "about": "Part of a network of reactions for the thermal atomic layer deposition of RuAl on itself. The slab was cut from the crystal at rev-vdW-DF2's lattice (a = 2.993 Å), and is 8.8 Å thick, with its lowest 57% of atoms held and Al outermost. In rev-vdW-DF2 it had the lowest surface energy of 8 endings of 5 low-index faces that aren't polar, each in its smallest cell, at chemical potentials midway between those of the film's equilibria with its two neighbouring solids. In rev-vdW-DF2's tests of this slab with Cl, CO and an adatom, a finer k-mesh than the energies' moved an energy of adsorption by up to 0.02 eV (0.9%), a wider cell (where the site was the same) by 0.02 eV (0.9%), and more held layers by 0.02 eV (1.2%), where the percentages are of those energies' mean size.", "method": "Plane-wave PAW DFT in our DFT code. rev-vdW-DF2 made the structures and vibrations, from starts that learned potentials proposed, and r²SCAN+rVV10, optB88-vdW and RPBE are single points on those structures. optB88-vdW is close kin to rev-vdW-DF2, so their agreement shows little, and RPBE has no dispersion, so it binds large fragments too weakly. A star marks what is adsorbed. Each fragment is alone in its cell on a clean face, where a film that grows is crowded and rough. Energies are electronic, with no zero-point energy unless they say so. The slab is Al48Ru36, with its lowest 48 atoms held, in a cell of 1.07 nm² by 25 Å, with a dipole correction. Its k-mesh is 2×2 shifted for structures and 3×3 for energies, which are extrapolated from a Gaussian smearing of 0.2 eV. Each energy had a search for lower electronic states. rev-vdW-DF2's also tested for a magnet, and the other methods have spin only where it found one. Wavenumbers are with the slab held still, so by the reduced mass the stretch of a bond to one of its atoms is too low, by up to about half where that atom is much the lighter. Reactants and products are each at their lowest found, and apart, from runs that aren't among those timed here. Free molecules and solids were relaxed in rev-vdW-DF2 too, in cells and meshes of their own, and each method has one cutoff for them and the slab. Atoms count as bonded within 1.22 times the sum of their covalent radii plus 0.1 Å, and hollows of different stacking aren't told apart.", "search": "The learned potential PET-MAD began 18 scans and 40 guesses with the bonds half made, and refined the lowest, which it also tried at 24 other places. Another learned potential climbed from 32 copies of the lowest tops. DFT tried 4 of the lowest paths, and a lower one may exist. Moves between sites and conformers are taken to be faster than the step. One calculator jumped between all these structures, which is the likely cause of any warning on its trajectory's energy.", "known_errors": ["Against 15 barriers of small molecules on Ru, Rh, Ir and NiAl, derived from measurements (three are those of functionals that match molecular beams, one of them RPBE), the mean absolute error was 0.41 eV (46% of the mean size) in rev-vdW-DF2, 0.50 (55%) in r²SCAN+rVV10, 0.35 (39%) in optB88-vdW and 0.16 (18%) in RPBE. On average rev-vdW-DF2 put the 7 from the gas 0.56 eV (77%) too low, the 5 splittings on the surface 0.29 eV (31%) too low and the 3 recombinations 0.28 eV (22%) too high. In rev-vdW-DF2, 29 differences between them of over 0.2 eV (0.87 on average) were 58% off, and 86% had the right sign. So rev-vdW-DF2 missed our pass mark (0.2 eV and 25%, with differences under 50% off and 85% right in sign). RPBE met it. Trends between faces are barely tested. No measured case had a halogen, a precursor or a large ligand, or was on Mo or a silicide.", "A random 162 steps were searched again on PET-MAD alone, about three times as hard and from another seed. In rev-vdW-DF2 its top was over 0.1 eV lower (about 14% of a typical barrier) in 24, and that much higher in 11. Only 10 of the lower ones were converged saddles that lead to the products, and those were at most 0.5 eV lower.", "As a test of the program alone, VASP made r²SCAN+rVV10 single points on the same structures for 1099 steps of smaller fragments without spin. Its barriers differed from our DFT code's by a mean 0.004 eV (0.6% of their mean size), and by at most 0.03."], "outcome": "The top is a saddle that was converged on DFT's forces, with a negative curvature along its mode. DFT relaxations from its two sides gave the structures before and after it. Those could stop at 0.05 eV/Å, so either may be a shelf and no true minimum.", "top_above_the_reactants_eV": {"rev-vdW-DF2": 1.35, "r²SCAN+rVV10": 1.42, "optB88-vdW": 1.42, "RPBE": 1.53, "range": "0.18 eV, 13% of their mean size (0.07 eV without RPBE)"}, "top_above_the_free_molecule_eV": {"rev-vdW-DF2": -0.65, "r²SCAN+rVV10": -0.51, "optB88-vdW": -0.67, "RPBE": 0.64, "range": "1.31 eV, 212% of their mean size (0.16 eV without RPBE)", "signs": "differ, but only by RPBE's"}, "reaction_energy_eV": {"rev-vdW-DF2": 0.31, "r²SCAN+rVV10": 0.53, "optB88-vdW": 0.23, "RPBE": 0.35, "range": "0.30 eV, 85% of their mean size (0.30 eV without RPBE)", "signs": "agree"}, "rates": {"about": "By transition-state theory, at kT/h over the highest in free energy of the top and the two sides, with no tunnelling, diffusion or count of equivalent paths. Where two fragments meet, a constant is per site, and is to be multiplied by both coverages. The adsorbate's atoms vibrate harmonically on a rigid slab, with imaginary modes and those under 50 cm⁻¹ raised to that, which understates the entropy of what is loosely bound.", "°C": [200, 300, 400], "forward": {"rev-vdW-DF2_zero_point_change_to_the_top_eV": -0.19, "rev-vdW-DF2_prefactor_over_the_top_at_300_°C_per_s": "2.2e+12", "log10_rate_constant_per_s": {"rev-vdW-DF2": [-0.1, 2.1, 3.7], "r²SCAN+rVV10": [-0.8, 1.5, 3.2], "optB88-vdW": [-0.8, 1.5, 3.2], "RPBE": [-2.0, 0.5, 2.3], "range": [1.9, 1.6, 1.4], "range_without_RPBE": [0.7, 0.6, 0.5]}}, "backward": {"rev-vdW-DF2_zero_point_change_to_the_top_eV": -0.05, "rev-vdW-DF2_prefactor_over_the_top_at_300_°C_per_s": "1.3e+13", "log10_rate_constant_per_s": {"rev-vdW-DF2": [2.5, 4.4, 5.7], "r²SCAN+rVV10": [4.2, 5.8, 6.9], "optB88-vdW": [0.9, 3.1, 4.6], "RPBE": [1.0, 3.1, 4.6], "range": [3.3, 2.7, 2.3], "range_without_RPBE": [3.3, 2.7, 2.3]}}, "from_the_gas": {"about": "Of an ideal gas that is trapped at every collision, and then either leaves or takes this step, on 15 sites a nm².", "collisions_per_site_and_s_at_10_Pa": [8900.0, 8100.0, 7500.0], "log10_chance_per_collision": {"rev-vdW-DF2": [0.0, 0.0, -0.1], "r²SCAN+rVV10": [0.0, -0.2, -0.7], "optB88-vdW": [0.0, 0.0, -0.1], "RPBE": [-10.8, -9.9, -9.2], "range": [10.8, 9.9, 9.1], "range_without_RPBE": [0.0, 0.2, 0.6]}}}, "in_rev-vdW-DF2": {"apart": {"dmbd*": "C to 1 Al (×2)", "CH3C(CH2)C(CH2)CH2*": "C to 1 Al (×4)", "H*": "H to 1 Al"}, "along_the_path": {"before": {"eV_against_the_top_on_the_structures_mesh": -1.34, "parting_C5–H8_Å": 1.1, "bonded": "C to 1 Al (×2)"}, "top": {"eV_against_the_top_on_the_structures_mesh": 0.0, "parting_C5–H8_Å": 1.63, "bonded": "C to 1 Al (×3); H to 1 Al"}, "after": {"eV_against_the_top_on_the_structures_mesh": -0.87, "parting_C5–H8_Å": 2.37, "bonded": "C to 1 Al (×5); H to 1 Ru"}}, "at_the_top": {"bonds_to_the_slab_Å": {"C1–Al(s)": [2.09], "H8–Al(s)": [1.96], "C9–Al(s)": [2.23], "C10–Al(s)": [2.07]}, "own_bonds_Å": {"C1–C4": 1.46, "C4–C5": 1.44, "C4–C9": 1.44, "C9–C10": 1.53, "C9–C13": 1.52}, "bader_charge_e": -2.09, "bader_charges_e": {"C1": -0.55, "C4": -0.02, "C5": -0.18, "C9": -0.38, "C10": -0.6, "C13": 0.02}, "work_function_eV": {"clean": 3.36, "with_it": 3.74}, "largest_move_of_a_slab_atom_Å": 0.3, "wavenumbers_cm-1": "1238i 94 105 112 192 211 224 319 338 377 406 451 473 514 547 580 619 659 711 822 882 929 946 965 986 989 1031 1037 1125 1146 1173 1271 1335 1377 1393 1414 1426 1427 1455 2880 2904 2923 2948 2954 2997 3010 3015 3080", "structure_Å": "C1 0.00 0.00 2.27; H2 -0.19 0.96 2.76; H3 0.97 -0.40 2.58; C4 -1.12 -0.93 2.44; C5 -2.41 -0.31 2.45; H6 -3.30 -0.90 2.71; H7 -2.46 0.73 2.79; H8 -2.33 -0.02 0.85; C9 -0.97 -2.35 2.25; C10 0.39 -3.04 2.21; H11 1.20 -2.38 2.56; H12 0.38 -3.91 2.89; C13 -2.05 -3.26 2.84; H14 -1.88 -3.38 3.92; H15 -1.98 -4.27 2.39; H16 -3.08 -2.90 2.69; Al(s) 0.16 0.41 0.23; Al(s) -4.07 -0.38 0.03; Al(s) -1.50 -2.11 0.09; Al(s) 0.88 -3.60 0.28"}}, "notes": ["No barrier was sought between the gas and its adsorbed state."], "run_times": ["a search for a fragment's poses with the learned potential PET-MAD (100 atoms): 578 s on 16 vCPUs (AMD EPYC).", "a search for a step's saddles with the learned potential PET-MAD (100 atoms): 1,282 s on 16 vCPUs (AMD EPYC).", "rev-vdW-DF2 search for a saddle and its ends in our DFT code, with the learned potential PET-MAD choosing the steps, 2 runs (100 atoms): 430 to 924 s each on 16 vCPUs (AMD EPYC).", "rev-vdW-DF2 relaxation of a slab in our DFT code (84 atoms): 28 s on 16 vCPUs (AMD EPYC).", "rev-vdW-DF2 single point on a slab in our DFT code, with a search for lower electronic states, 3 runs (84 to 100 atoms): 19 to 311 s each on 16 vCPUs (AMD EPYC).", "r²SCAN+rVV10 single point on a slab in our DFT code, with a search for lower electronic states, 2 runs (84 to 100 atoms): 89 to 178 s each on 16 vCPUs (AMD EPYC).", "optB88-vdW single point on a slab in our DFT code, with a search for lower electronic states, 2 runs (84 to 100 atoms): 42 to 59 s each on 16 vCPUs (AMD EPYC).", "RPBE single point on a slab in our DFT code, with a search for lower electronic states, 2 runs (84 to 100 atoms): 21 to 55 s each on 16 vCPUs (AMD EPYC).", "searches for saddles and their ends with a learned potential, and not DFT (100 atoms): 24 s on one shared H100.", "rev-vdW-DF2 force constants of an adsorbate by finite differences in our DFT code, 3 runs (100 atoms): 440 to 830 s each on 16 vCPUs (AMD EPYC)."]}